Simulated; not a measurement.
{"formula": "AgAu6Sn", "space_group": "P-6m2", "property": "optical response and colour of a metal", "method": {"name": "r²SCAN", "program": "dft", "known_error": "In our tests on 21 metals, its reflectance near 633 nm missed the measured one by 4 percentage points in the median, but by 19 to 28 in copper, TiN and AuAl₂, and in an earlier test by 38 in VN."}, "notes": ["The spectrum is that of independent particles, without local fields or spin–orbit coupling. The free electrons' damping isn't calculated, but taken as 0.1 eV. The transitions between bands are smeared by 0.1 eV, and their lifetimes, which would smooth peaks and dips, are left out.", "A reflectance is a flat surface's at normal incidence, and the colour is that of its mirror reflection in daylight. They and ε are means over polarisations. The film is free-standing and has that mean ε, and the sunlight is AM1.5G. The sphere is far smaller than the wavelength, and a value for a range is a mean over photon energy.", "r²SCAN puts the filled d bands of Au too high, so any transitions from them begin too low, in a true metal by some tenths of an eV.", "The lowest plasmon is taken as the first energy at which ε₁ rises through zero with an ε₂ under 2, or under 5 if that zero is sharp."], "structure": {"cell": {"a": 5.838, "c": 4.916}, "sites": [["Ag", "1a", 0, 0, 0], ["Au", "3j", 0.5015, 0.4985, 0], ["Au", "3k", 0.8342, 0.1658, 0.5], ["Sn", "1d", "1/3", "2/3", 0.5]], "relaxed_in": "r²SCAN", "starting_structure": "a calculated one from the Alexandria database"}, "values": {"unscreened_plasma_energy_of_free_electrons_eV": 6.32, "least_unscreened_plasma_energy_over_polarisations_eV": 5.95, "polarisation_of_plasmon_and_onset": "along c", "lowest_plasmon_eV": null, "interband_onset_eV": null, "reflectance_percent": {"450 nm": 57, "550 nm": 74, "633 nm": 77, "650 nm": 77}, "permittivity_at_633_nm": {"ε1": -18, "ε2": 14}, "interband_ε2": {"0.5 eV": 79, "0.75 eV": 73, "1 eV": 54, "1.25 eV": 35, "1.5 eV": 19, "2 eV": 13, "3 eV": 7.6, "5 eV": 4.9}, "plasmonic_quality_−ε1/ε2_at_633_nm": 1.3, "colour_CIELAB": {"L*": 89, "a*": -1, "b*": 14, "C*": 14}, "sunlight_absorbed_by_an_opaque_piece_percent": 24, "daylight_through_a_10_nm_film_percent": 33, "width_of_hyperbolic_range_eV": 0.0, "absorption_of_a_small_sphere_in_water_um2_per_um3": {"400 to 700 nm": 23, "700 to 1350 nm": 2.5}, "mean_interband_ε2_from_800_to_2500_nm": 51}, "ground_state": {"method": "r²SCAN", "program": "dft", "energy_above_hull_meV_per_atom": 31, "magnetic_order": "none"}, "notes_on_the_results": {"notes": ["The free electrons' plasma energy is 6.32 eV (6.0 across c and 7.0 along c). The plasmon is given for light polarised along c, where the crystal conducts best. That polarisation's ε₁ first rises through zero at 6.05 eV, but with an ε₂ of 3.9 that is too damped to count as a plasmon. With such a loss a zero counts only if its width is under a fifth of its energy, and this one's width is 3.72 eV. That polarisation has no plasmon up to 22 eV.", "For light polarised along c, the ε₂ of the transitions between bands is already over 1 at 0.3 eV, the lowest energy that is looked at, so no onset is given.", "At 633 nm, depending on the polarisation, it reflects 78% across c and 75% along c, a contrast of 2 points by the unrounded values.", "The absorption of a small sphere of it in water has no strong, clear peak between 0.5 and 5 eV, but rises to 85 μm² per μm³ by 5 eV. The sphere's plasmon needs ε₁ near −3.5 and a small ε₂.", "From 7.17 eV to 7.55 eV, ε₁ is negative for one polarisation and positive for another, and that is the widest of several such stretches. But to count as hyperbolic it has to be larger in size than ε₂ in both, and no such range is 0.05 eV wide. Within that stretch it comes nearest at 7.36 eV, where ε is 0.07 + 4.0i across c and −0.22 + 3.7i along c."]}, "run_times": {"this_property": ["r²SCAN single point with independent-particle optics (8 atoms, 576 k-points, 118 bands, k·p interpolation between the k-points): 89 s on 4 vCPUs (AMD EPYC)."]}}